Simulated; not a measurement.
{"formula": "DyNiSn", "space_group": "Pnma", "property": "plasma frequency and Fermi velocity", "method": {"name": "r²SCAN", "program": "Our DFT code and BoltzTraP2 26.3.1", "known_error": "In our tests on 28 metals, its plasma frequencies missed the measured ones by 13% in the median and were mostly too high, most of all in the magnets Fe and FeSn, at 1.7 and 2.6 times the measured."}, "notes": ["BoltzTraP2 interpolated the bands from 7098 irreducible k-points. The sums over the Fermi surface are at 300 K, without spin–orbit coupling. The plasma frequency is Drude's, unscreened. All electrons are taken to have one mean free path λ, which isn't calculated. Correlations that make electrons heavier are left out.", "The remaining notes are on the crystal's structure and ground state.", "Dy is calculated as trivalent, with its 4f electrons held in the core, so their moment and levels are left out. Its PAW file is pslibrary's, regenerated with an added f projector that was set by agreement with VASP.", "The ground state's values with spin–orbit coupling are our DFT code's without it, plus the changes that VASP finds in r²SCAN, since our DFT code can't add it with our PAW files that hold 4f electrons in the core."], "caution": "The crystal's structure or ground state is in some doubt; see the notes after the results.", "structure": {"cell": {"a": 7.116, "b": 4.446, "c": 7.613}, "sites": [["Dy", "4c", -0.0143, 0.25, 0.2027], ["Ni", "4c", 0.1994, 0.25, 0.5843], ["Sn", "4c", 0.31, 0.25, 0.9125]], "relaxed_in": "r²SCAN", "starting_structure": "a measured one from the Crystallography Open Database"}, "values": {"plasma_frequency_eV": 3.5, "rms_fermi_velocity_1e5_m_per_s": 4.17, "resistivity_times_mean_free_path_1e-16_ohm_m2": 17.7, "lowest_plasma_frequency_eV": 3.1, "highest_plasma_frequency_eV": 4.18, "resistivity_times_mean_free_path_along_best_axis_1e-16_ohm_m2": 12.0, "resistivity_times_mean_free_path_along_worst_axis_1e-16_ohm_m2": 24.7}, "ground_state": {"method": "r²SCAN", "program": "our DFT code", "energy_above_hull_meV_per_atom": 0, "magnetic_order_without_4f_moments": "none"}, "notes_on_the_results": {"notes": ["The plasma frequency is 4.18 eV along b, 3.14 along c and 3.10 along a, with a root mean square of 3.50. On their own k-mesh, these sums have 0.54 states per eV and atom at the Fermi level.", "The resistivity times λ is 12.0 × 10⁻¹⁶ Ω m² along b, 21.9 along a and 24.7 along c, with a harmonic mean of 17.7.", "The remaining notes are on the crystal's structure and ground state.", "Learned potentials relaxed some other structures of this formula and put them higher, and DFT didn't calculate them, so one may still be lower."]}, "run_times": {"this_property": ["Our DFT code, r²SCAN single point with band energies, 18 runs (12 atoms, 180 k-points): from 14 s (bands at 69 k-points) to 50 s (bands at 1,183 k-points) on 16 vCPUs (AMD EPYC), summing to 9.7 min.", "BoltzTraP2, band interpolation and Boltzmann transport, 5 runs (12 atoms, 6 bands): from 3 s (69 irreducible k-points) to 50 s (2,565 irreducible k-points) on 4 vCPUs (AMD EPYC), summing to 67 s.", "BoltzTraP2, band interpolation and Boltzmann transport (12 atoms, 6 bands, 7,098 irreducible k-points): 2.7 min on 32 vCPUs (AMD EPYC).", "Together these used 4.1 vCPU-hours."]}}